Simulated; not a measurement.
{"conductor": "TiC (rock salt)", "boundary": "Σ51 (551)[1-10] symmetric tilt boundary", "disorientation_deg": 16.1, "series": ["The resistance of grain boundaries in TiC (rock salt): symmetric tilt about [1-10]", "The resistance of the Σ51 (551)[1-10] symmetric tilt boundary in cubic conductors"], "method": "Landauer transmission at zero bias between two semi-infinite perfect crystals, from plane-wave PAW DFT in our DFT code, in r²SCAN, PBEsol and LAK (the meta-GGA of Lebeda, Aschebrock and Kümmel), all on one structure. The junction's potential comes from a slab of 226 atoms, with about 25 Å or more of each crystal, k-points that span 57 Å or more, Fermi–Dirac occupations at 300 K and no search for lower electronic states. Each crystal's potential comes from a bulk run of its own. The plane waves fade out smoothly around 390 eV in r²SCAN, 390 eV in PBEsol and 570 eV in LAK. The conductance per area, G, is averaged over the electrons' energies at 300 K, with the atoms at rest, and is summed over 970 inequivalent k-points in r²SCAN, which the program refined. With G₁ and G₂ the perfect crystals' ballistic conductances, the specific resistance is 1/G − (1/G₁ + 1/G₂)/2, a formula that takes the arriving electrons' directions to be randomised. 1 fΩ m² is 10⁻¹⁵ Ω m². In r²SCAN, PBEsol and LAK we left out the program's second self-consistent run, at 300 K and on refined k-points.", "structure_found_by": "The clean boundary is flat, ordered and at 0 K. 437 trials on interatomic potentials, ranked by the learned potential PET-MAD, proposed its forms, at the crystal's own composition. r²SCAN relaxed the best in a periodic bicrystal, whose boundaries are about 12 Å apart, and this is the lowest that ended soundly, or the simplest that ties with it. It was then set between two perfect crystals at r²SCAN's lattice, which were held at the offset of that bicrystal's grains, and r²SCAN relaxed the 18 Å between them again, in a slab with about 7 Å or more of each.", "tests": "On 15 ordered grain boundaries in 11 conductors, 25 Å of each crystal in the slab changed the resistance by at most 0.5%. Relaxing a region about 10 Å thicker around each of those boundaries changed its resistance by at most 2%. As a second code, SIESTA with TBtrans repeated 200 of our smaller ordered boundaries in PBEsol, on the same structures and by the same formula. Of those, 95 had a guest, and 183 were drawn at random. It gave no result on 2 more. Our DFT code's whole resistance differed from SIESTA's by a median 1.3%, and by at most 20%.", "lab_check": "We found no usable measurement of the resistance of a boundary or fault in such a compound. On elemental metals' clean boundaries this method missed its lab check, as in earlier studies, since real polycrystals resisted up to several times as much.", "results": {"r²SCAN": {"specific_resistance_fOhm_m2": 8.69, "conductance_per_fOhm_m2": 0.08481, "perfect_crystal's_ballistic_conductance_per_fOhm_m2": 0.322, "percent_of_channels_reflected": 73.7, "program's_estimate_of_the_k_sum's_error_in_the_conductance_percent": 0.8}, "PBEsol": {"specific_resistance_fOhm_m2": 8.52, "conductance_per_fOhm_m2": 0.08594, "perfect_crystal's_ballistic_conductance_per_fOhm_m2": 0.321, "percent_of_channels_reflected": 73.2, "program's_estimate_of_the_k_sum's_error_in_the_conductance_percent": 0.8}, "LAK": {"specific_resistance_fOhm_m2": 8.62, "conductance_per_fOhm_m2": 0.08554, "perfect_crystal's_ballistic_conductance_per_fOhm_m2": 0.326, "percent_of_channels_reflected": 73.8, "program's_estimate_of_the_k_sum's_error_in_the_conductance_percent": 0.8}}, "range_across_methods_as_percent_of_their_mean": 2.0, "resistivity_that_one_such_boundary_across_a_line_every_10_nm_would_add_uOhm_cm": {"r²SCAN": 86.9, "PBEsol": 85.2, "LAK": 86.2}, "copper_calculated_likewise": {"boundary": "Σ5 (210)[001] symmetric tilt boundary", "specific_resistance_fOhm_m2": {"r²SCAN": 0.142, "PBEsol": 0.14, "LAK": 0.146}, "this_boundary's_over_that": {"r²SCAN": 61, "PBEsol": 61, "LAK": 59}}, "the_boundary": {"about": "In r²SCAN, for the clean boundary in the periodic bicrystal. A bond joins unlike atoms within 2.7 Å. An atom is disturbed if its neighbours lie, as a root mean square, over a tenth of the shortest bond from their places in either grain.", "lattice_constants_A": [4.328, 4.328, 4.328], "energy_J_m2": 1.848, "excess_volume_A3_per_A2": 0.23, "repeat's_area_A2": 33.4, "the_boundary's_plane_is": "no mirror or glide plane", "disturbed_atoms_per_nm2": 44.9, "net_bonds_missing_per_nm2": 12.0, "shortest_distances_A": {"bicrystal": {"C–C": 1.33, "C–Ti": 2.0, "Ti–Ti": 2.75}, "bulk": {"C–C": 3.06, "C–Ti": 2.16, "Ti–Ti": 3.06}}}, "its_electrons": {"method": "r²SCAN", "percent_reflected_at_0.15_eV_below_the_Fermi_level_at_it_and_0.15_eV_above": [79, 74, 65], "least_and_most_Bader_charge_e": {"between_the_crystals": {"Ti": [1.48, 1.81], "C": [-1.87, -1.01]}, "in_the_lower_crystal": {"C": -1.79, "Ti": 1.79}}}, "structure": {"repeat_in_the_plane_A": [[3.0601, 0.0, 0.0], [1.53, 10.9266, 0.0]], "lower_crystal": {"fills_the_heights_below_A": 3.13, "vectors_A": [[-3.0601, 0.0, 0.0], [-1.53, -10.9266, 0.0], [0.0, -4.2849, 0.606]], "atoms_A": [["Ti", 3.825, 11.601, 2.675], ["C", 3.825, 9.887, 6.008]]}, "atoms_between_A": [["Ti", 3.825, 7.323, 3.285], ["C", 0.765, 5.183, 3.577], ["Ti", 0.765, 3.036, 3.878], ["C", 0.765, 0.882, 4.178], ["Ti", 2.295, 9.664, 4.498], ["C", 2.295, 7.54, 4.811], ["Ti", 2.295, 5.41, 5.093], ["C", 2.295, 3.255, 5.37], ["Ti", 2.295, 1.088, 5.67], ["C", 3.825, 9.876, 6.037], ["Ti", 3.825, 7.755, 6.335], ["C", 3.825, 5.632, 6.613], ["Ti", 0.765, 3.483, 6.861], ["C", 0.765, 1.3, 7.171], ["Ti", 2.295, 10.068, 7.538], ["C", 2.295, 7.975, 7.912], ["Ti", 2.295, 5.866, 8.125], ["C", 2.295, 3.697, 8.345], ["Ti", 2.295, 1.514, 8.591], ["C", 3.825, 10.296, 9.144], ["Ti", 3.825, 8.165, 9.466], ["C", 3.825, 6.071, 9.69], ["Ti", 0.765, 3.955, 9.802], ["C", 0.765, 1.736, 10.097], ["Ti", 2.295, 10.497, 10.564], ["C", 2.295, 8.414, 11.169], ["Ti", 2.295, 6.238, 11.226], ["C", 2.295, 4.082, 11.299], ["Ti", 2.295, 2.035, 11.349], ["C", 2.295, 0.287, 12.379], ["Ti", 0.765, 4.173, 12.766], ["C", 3.825, 6.208, 12.819], ["Ti", 3.825, 8.353, 12.891], ["C", 3.825, 10.477, 13.487], ["Ti", 2.295, 1.665, 14.067], ["C", 2.295, 3.806, 14.174], ["Ti", 2.295, 6.073, 14.389], ["C", 2.295, 8.146, 14.551], ["Ti", 2.295, 10.196, 15.054], ["C", 0.765, 1.456, 15.371], ["Ti", 0.765, 3.654, 15.696], ["C", 3.825, 5.793, 15.895], ["Ti", 3.825, 7.904, 16.193], ["C", 3.825, 10.022, 16.51], ["Ti", 2.295, 1.243, 16.934], ["C", 2.295, 3.41, 17.172], ["Ti", 2.295, 5.569, 17.444], ["C", 2.295, 7.69, 17.709], ["Ti", 2.295, 9.806, 18.066], ["C", 0.765, 1.034, 18.369], ["Ti", 0.765, 3.199, 18.682], ["C", 0.765, 5.339, 18.954], ["Ti", 3.825, 7.469, 19.258], ["C", 3.825, 9.604, 19.559], ["Ti", 2.295, 0.819, 19.895], ["C", 2.295, 2.971, 20.182], ["Ti", 2.295, 5.12, 20.477], ["C", 2.295, 7.255, 20.77], ["Ti", 2.295, 9.388, 21.083], ["C", 0.765, 0.609, 21.387]], "upper_crystal": {"fills_the_heights_above_A": 21.534, "vectors_A": [[3.0601, 0.0, 0.0], [1.53, 10.9266, 0.0], [0.0, 4.2849, 0.606]], "atoms_A": [["Ti", 0.765, -0.674, 15.019], ["C", 0.765, 1.04, 18.352]]}}, "run_times": ["r²SCAN relaxation between two leads, in our DFT code (106 atoms): 13 s on one H100.", "r²SCAN transmission in our DFT code (226 atoms): 173 s on one H100.", "PBEsol transmission in our DFT code (226 atoms): 180 s on one H100.", "LAK transmission in our DFT code (226 atoms): 241 s on one H100."]}